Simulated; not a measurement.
{"formula": "AlMoF6", "space_group": "Fm-3m", "property": "electronic permittivity and Born charges", "method": {"name": "HSE06 perturbation theory, with the ions held, on the structure from r²SCAN+U (U = 2.7 eV on Mo), in its magnetic order and averaged over that order's domains", "program": "dft", "known_error": "In our tests of HSE06 on 15 magnetic insulators, beside four in which it gave no value or didn't finish, the electronic permittivity was typically 6% from the measured one, and no crystal's mean error was much over 10%, except in two compounds of Eu, whose values were 20 and 51% too high, but no tested crystal had a moment on a 4d or 5d metal."}, "notes": ["The indices and the reflectance, at normal incidence, hold well below the gap and above the vibrations, and the polarisability is by Clausius and Mossotti's relation.", "Tensors have x along a and y in the plane of a and b, and a Born tensor is that of the atom at its site's listed position, with a row for each direction of the field.", "The remaining notes are on the crystal's structure and ground state.", "The gap in r²SCAN+U may be too narrow, but a U on Mo or W can also open a gap in a crystal that is really a metal.", "r²SCAN+U can choose the wrong magnetic order, or give one to a crystal that really has none."], "caution": "Some of these results are doubtful; see the notes after them.", "values": {"electronic_permittivity": 2.04, "refractive_index": 1.43, "principal_refractive_indices": [1.429, 1.429, 1.429], "birefringence": 0.0, "reflectance_below_the_gap": 0.031, "electronic_polarisability_Å3_per_formula_unit": 7.06, "electronic_permittivity_tensor": [[2.04, 0, 0], [0, 2.04, 0], [0, 0, 2.04]], "born_charges_e": [{"site": "Al", "mean": 3.47}, {"site": "Mo", "mean": 3.28}, {"site": "F", "mean": -1.12, "tensor": [[-2.16, 0, 0], [0, -0.6, 0], [0, 0, -0.6]]}]}, "structure": {"cell": {"a": 7.715}, "sites": [["Al", "4a", 0, 0, 0], ["Mo", "4b", 0.5, 0.5, 0.5], ["F", "24e", 0.2333, 0, 0]], "relaxed_in": "r²SCAN+U (U = 2.7 eV on Mo)", "starting_structure": "a calculated one, made by putting other elements into a structure from the Materials Project or the Crystallography Open Database and relaxing it with the learned potential PET-OMat"}, "ground_state": {"method": "r²SCAN+U", "program": "dft", "energy_above_hull_meV_per_atom": 25, "magnetic_order": "antiferromagnetic"}, "notes_on_the_results": {"notes": ["The structure's stability wasn't tested in HSE06. In r²SCAN+U a vibration at Γ is imaginary, at 67i cm⁻¹."]}, "run_times": {"this_property": ["HSE06 single point (16 atoms, 18 k-points, spin-polarised): 13 s on 16 vCPUs (AMD EPYC).", "HSE06 DFPT permittivity and Born charges with their ground state (16 atoms, 18 k-points, further k-points of its own for the field's response, spin-polarised): 2.0 min on 16 vCPUs (AMD EPYC).", "Together these used 36 vCPU-minutes."]}}